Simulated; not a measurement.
{"formula": "Rb3Y3PaSe8", "space_group": "R-3m", "property": "band gap", "method": {"name": "HSE06, without phonons or spin–orbit coupling", "program": "dft", "known_error": "We have no test on such magnets, and in our tests on four magnetic dioxides of actinides HSE06 missed the measured gap by 0.3 eV on average."}, "notes": ["Whether the gap is direct is judged in the zone of the magnetic cell, which is twice as large as the crystal's primitive cell and folds its bands.", "Spin–orbit coupling, which is left out, splits a partly filled f shell, and may change this gap markedly.", "The remaining notes are on the crystal's structure and ground state.", "Few compounds of Pa have been made, so a missing competing phase is likelier than usual.", "A partly filled 5f shell has several states in r²SCAN, and a calculation can end in one that is up to 0.1 eV per atom above the lowest, with another gap and another ranking of the magnetic orders.", "r²SCAN puts the filled 5f levels of protactinium too high and the empty ones too low, so the real gap may be much wider than r²SCAN's.", "r²SCAN+rVV10 can choose the wrong magnetic order, or give one to a crystal that really has none."], "caution": "The crystal's structure or ground state is in some doubt; see the notes after the results.", "values": {"band_gap_eV": 2.06, "gap_type": "direct", "least_direct_gap_eV": 2.06, "band_gap_with_spin_orbit_eV": null}, "structure": {"cell": {"a": 8.353, "c": 23.996}, "sites": [["Rb", "9d", 0.5, 0, 0.5], ["Y", "9e", 0.5, 0, 0], ["Pa", "3a", 0, 0, 0], ["Se", "6c", 0, 0, 0.268], ["Se", "18h", 0.1667, 0.8333, 0.0653]], "relaxed_in": "r²SCAN+rVV10", "starting_structure": "a calculated one from the Alexandria database"}, "ground_state": {"method": "r²SCAN+rVV10", "program": "dft", "energy_above_hull_meV_per_atom": 4, "band_gap_eV": 0.73, "band_gap_with_spin_orbit_eV": 0.58, "magnetic_order": "antiferromagnetic", "kind_of_order_is_decided_in_this_method": false}, "notes_on_the_results": {"notes": ["HSE06 with spin–orbit coupling isn't set up here for magnets. The change that the coupling makes in r²SCAN+rVV10 would leave a gap of 1.91 eV, but what it does to this partly filled shell there needn't hold in HSE06.", "The remaining notes are on the crystal's structure and ground state.", "The ground state's moments on protactinium are the spins alone, without the orbital moments that spin–orbit coupling brings. The real moments on protactinium, and their order, may be quite different, or they may vanish.", "The magnetic order is undecided, since the lowest states are too close to rank with confidence. The spins lie 8.4 Å or more apart and hardly couple, so they would be paramagnetic at all but the lowest temperatures.", "The ground state's band edges weren't searched for again with spin–orbit coupling, so its gap with that may be too wide."]}, "run_times": {"this_property": ["HSE06 single point with band energies, 2 runs (30 atoms, 8 k-points, bands at 7 k-points, spin-polarised): 16 to 22 min each on 32 vCPUs (Intel Xeon).", "PBEsol+U single point, 2 runs (30 atoms, 4 k-points, spin-polarised): 78 s to 8.8 min each on 4 vCPUs (Intel Xeon).", "PBEsol+U search for the lowest filling of the orbitals (30 atoms, 4 k-points, spin-polarised, light settings): 4.2 min on 4 vCPUs (Intel Xeon).", "Together these used 21 vCPU-hours."]}}